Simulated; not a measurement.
{"formula": "FeCo3Ni8", "space_group": "P-31m", "property": "relaxed structure and formation energy", "method": {"name": "r²SCAN", "program": "dft", "known_error": "On magnetic metals in our tests, it missed measured formation enthalpies by 0.08 eV per atom and volumes by 2% on average. Its competing phases and elements may have used any of our builds. Put on one zero, their energies agreed within 0.13 meV per atom in nine of ten, but about one magnetic run in fifty ended in another state."}, "notes": ["A learned potential took the relaxation's first steps, and DFT finished it. No distortion of lower symmetry was looked for, except any that an order of spins or orbitals brings, so the crystal may be unstable against one.", "The hull is built from a list of measured and predicted phases of these elements, in the same method. Most of those were relaxed by a learned potential and then loosely by DFT, which in a few left the potential's cell as it was.", "In our tests the cohesive energies of 22 transition metals missed by 0.4 eV per atom on average, and a compound carries its elements' errors in proportion.", "The states at the Fermi level are averaged over about 0.1 eV.", "A label such as Co1 counts that element's sites, in the structure's order.", "The formation energy is relative to ferromagnetic bcc Fe, ferromagnetic fcc Co (lower in r²SCAN than its usual form) and ferromagnetic fcc Ni.", "Our list of phases has no other structure of this formula, so none was compared.", "r²SCAN puts the magnetic metals Cr, Fe and Co too low in energy beside many of their compounds, so one that has been made can seem unstable, most of all where that element is among its competing phases. In our tests, the formation energies of CoSb, Co₂P, Zr₂Co, HfCo₂, FeGe, FeSi and Cr₃Si lay about 0.1 to 0.2 eV per atom above measured ones, but those of Pt's alloys with Cr or Fe (CrPt₃, FePt, FePt₃ and Fe₃Pt) lay about as far below.", "r²SCAN can give a metal moments that are too large, or that the real one lacks, and can choose the wrong order."], "structure": {"cell": {"a": 4.273, "c": 8.089}, "sites": [["Fe", "1a", 0, 0, 0], ["Co", "1b", 0, 0, 0.5], ["Co", "2d", "1/3", "2/3", 0.5], ["Ni", "2c", "1/3", "2/3", 0], ["Ni", "6k", 0.3362, 0, 0.2502]], "relaxed_in": "r²SCAN", "before_relaxation": {"source": "a calculated one from the Alexandria database", "space_group": "P-31m", "cell": {"a": 4.316, "c": 8.146}, "sites": [["Fe", "1a", 0, 0, 0], ["Co", "1b", 0, 0, 0.5], ["Co", "2d", "1/3", "2/3", 0.5], ["Ni", "2c", "1/3", "2/3", 0], ["Ni", "6k", 0.3358, 0, 0.251]]}}, "values": {"formation_energy_eV_per_atom": -0.02, "energy_above_hull_meV_per_atom": 36, "cohesive_energy_eV_per_atom": 4.69, "band_gap_eV": 0.0, "states_at_fermi_level_per_eV_per_atom": 0.85, "unenhanced_sommerfeld_coefficient_mJ_per_K2_per_mol_of_atoms": 2.0, "density_g_per_cm3": 9.12, "volume_Å3_per_atom": 10.66, "magnetic_order": "ferromagnetic", "kind_of_order_is_decided_in_this_method": true, "net_moment_μB_per_formula_unit": 14.21, "dimensions_of_bonding": 3, "is_polar": false, "nearest_neighbours_Å": {"Ni–Ni": 2.46, "Co–Co": 2.47, "Fe–Ni": 2.47}, "neighbours": {"Fe": "12 Ni (6 at 2.47 and 6 at 2.48 Å) [cuboctahedron]", "Co1": "6 Co at 2.47 Å and 6 Ni at 2.48 Å [cuboctahedron]", "Co2": "6 Co at 2.47 Å and 6 Ni at 2.47 Å [cuboctahedron]", "Ni1": "3 Fe at 2.47 Å and 9 Ni at 2.47 Å [cuboctahedron]", "Ni2": "8 Ni (4 at 2.46, 2 at 2.47 and 2 at 2.49 Å), 3 Co (2 at 2.47 and 1 at 2.48 Å) and 1 Fe at 2.48 Å [anticuboctahedron]"}, "lowest_mixture_of_other_formulas": [{"formula": "CoNi", "space_group": "Pmma", "share_of_atoms": 0.5, "formation_energy_eV_per_atom": -0.024, "structure_is_from": "our own calculations"}, {"formula": "FeNi8", "space_group": "I4/mmm", "share_of_atoms": 0.3, "formation_energy_eV_per_atom": -0.06, "structure_is_from": "Alexandria"}, {"formula": "FeNi3", "space_group": "Pm-3m", "share_of_atoms": 0.2, "formation_energy_eV_per_atom": -0.13, "structure_is_from": "the Materials Project"}], "energy_above_that_mixture_meV_per_atom": 36}, "notes_on_the_results": {"notes": ["The relaxed crystal is itself among the listed phases, one from Alexandria."]}, "run_times": {"relaxation_and_ground_state": ["The learned potential PET-OMat, first guess at the structure, which DFT may not use (12 atoms): 8 s on 4 vCPUs (AMD EPYC).", "r²SCAN single point, 11 runs (12 atoms): from 8 s (75 k-points, spin-polarised) to 47 s (320 k-points, spin-polarised, light settings) on 4 vCPUs (Intel Xeon), summing to 4.8 min.", "r²SCAN single point, 9 runs (spin-polarised): from 16 s (24 atoms, 147 k-points, light settings) to 2.0 min (24 atoms, 160 k-points, light settings) on 16 vCPUs (Intel Xeon), summing to 9.2 min.", "r²SCAN relaxation, 4 runs (spin-polarised): from 18 s (12 atoms, 405 k-points, 5 steps) to 1.7 min (24 atoms, 160 k-points, 6 steps) on 16 vCPUs (Intel Xeon), summing to 4.3 min.", "r²SCAN single point (24 atoms, 160 k-points, spin-polarised, light settings): 1.9 min on 16 vCPUs (Intel Xeon).", "r²SCAN single point with band energies (12 atoms, 726 k-points, bands at 206 k-points, spin-polarised): 33 s on 16 vCPUs (Intel Xeon).", "Together these used 4.6 vCPU-hours."]}}